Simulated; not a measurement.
{"formula": "Ca2Ir3AuGe4", "space_group": "P-4m2", "property": "Mössbauer parameters", "of": {"nucleus": "193Ir"}, "method": {"name": "r²SCAN", "program": "dft", "known_error": "These runs use's own PAW data, which differ from the ground state's."}, "notes": ["Spin–orbit coupling is left out, which can move the gradients at and beside Ir and Au. In our tests it moved some heavy elements' by next to nothing, and Bi's in Bi₂Se₃ by over half."], "values": {"sites": {"Ir1": {"isomer_shift_mm_per_s": -0.53, "quadrupole_splitting_mm_per_s": -0.99, "Vzz_1e21_V_per_m2": -6.41, "asymmetry": 0, "Vzz_axis": "along c"}, "Ir2": {"isomer_shift_mm_per_s": 0.89, "quadrupole_splitting_mm_per_s": -1.34, "Vzz_1e21_V_per_m2": -8.54, "asymmetry": 0.36, "Vzz_axis": "along c (towards a neighbouring Ge)"}}, "mean_isomer_shift_mm_per_s": 0.42}, "structure": {"cell": {"a": 4.241, "c": 10.288}, "sites": [["Ca", "2g", 0, 0.5, 0.2574], ["Ir", "1a", 0, 0, 0], ["Ir", "2g", 0, 0.5, 0.6254], ["Au", "1b", 0.5, 0.5, 0], ["Ge", "1c", 0.5, 0.5, 0.5], ["Ge", "1d", 0, 0, 0.5], ["Ge", "2g", 0, 0.5, 0.8604]], "relaxed_in": "r²SCAN", "starting_structure": "a calculated one from the Alexandria database"}, "ground_state": {"method": "r²SCAN", "program": "dft", "energy_above_hull_meV_per_atom": 109, "magnetic_order": "none"}, "notes_on_the_results": {"notes": ["The parameters are for atoms at rest. Velocities are for the γ ray of 73 keV. The splitting has the sign of eQVzz, for the ground level's tabulated quadrupole moment Q of +751 mb (Stone, IAEA, INDC(NDS)-0833, 2021). A site's number counts its element's sites in the structure's order.", "By Löwdin's projections in the DFT code, Ir1's d orbitals hold 8.17 electrons, and dxy + dx²−y² − (dxz + dyz)/2 − dz² is −0.14, with z along the axis of Vzz; Ir2's d orbitals hold 8.17 electrons, and dxy + dx²−y² − (dxz + dyz)/2 − dz² is −0.02, with z along the axis of Vzz. These counts move charge from anions to cations, so they compare only between sites with like neighbours, and to about 0.03 electron. A positive imbalance makes Vzz more positive, but uneven p orbitals, which aren't counted, often outweigh it.", "The isomer shift is against Ir metal, from the density at the nucleus by a straight line that is fitted to the measured shifts of 7 sites. So few sites make the known error itself unsure, and five of them are complex ions, which we calculated in salts of our own choice."]}, "run_times": {"this_property": ["r²SCAN single point with electric field gradients (10 atoms, 2,250 k-points): 2.2 min on 4 vCPUs (Intel Xeon).", "r²SCAN single point with electric field gradients on a coarser k-mesh as a check (10 atoms, 968 k-points): 98 s on 4 vCPUs (Intel Xeon).", "r²SCAN single point (10 atoms, 486 k-points): 65 s on 4 vCPUs (Intel Xeon).", "Together these used 20 vCPU-minutes."]}}